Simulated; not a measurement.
{"material": "amorphous BeTiO₃ on GaN", "family": "amorphous insulators on GaN and silicon carbide", "design": {"channel": "GaN", "host": "Ti", "guest": "Be", "share": 0.5, "nitrogen": 0}, "what": "band alignment of amorphous BeTiO₃ on GaN(0001)", "method": "The line-up is the mean of 10 stacks in r²SCAN, and the insulator's edges are the median of 6 vibrating cells in dielectric-dependent PBE0. All were quenched with the learned potential PET-MAD. The channel's edges are HSE06's, with spin–orbit coupling. The code is our DFT code, but for the channel's lattice and spin–orbit shift and the permittivity, which are VASP's. The interfaces are abrupt, with no interlayer. A stack has a gap if r²SCAN gives it over 0.3 eV at its one k-point. The others are averaged in, and the barriers are unsound if they are the majority. The optical permittivity is from r²SCAN in VASP.", "check_against_measurements": {"summary": "Barriers for holes were compared with 18 photoemission values from three groups, mostly of simple oxides on GaN. A change of insulator within one group's values was 0.63 eV off, against 1.03 eV for predicting no change, but among the metal oxides alone it was hardly better than predicting no change. Barriers for electrons failed the same check (1.6 eV off, no better than no change), and oxynitrides, the interface's own dipole and the other properties are unchecked.", "properties": {"barrier for holes": {"bar": "missed, with an error in a change of 0.63 eV, where 0.5 was allowed and predicting no change gives 1.03", "least_change_taken_as_resolved": "0.65 eV"}}, "failed": {"barrier for electrons": "an error in a change of 1.63 eV, against a bar of 0.50 and 1.60 for predicting no change"}}, "known_limit": "Against 12 measured cases on GaN and SiC, ten of this method's conduction edges were within about 0.8 eV, as often high as low. MgO's was about 3 eV too low, and that of an oxide of Al and Ti 1.5 eV too high. So a change in the barrier for electrons between insulators was no better than predicting none.", "caveats": ["By our own rule, a cell is partly crystallised if its cations' strongest Bragg peak is over half a perfect crystal's. Glassy ones have 0.15 to 0.4 of it, and some lie between.", "The hybrid's gaps of these glasses can miss those of real films by about 2 eV either way. Silica's is 9.9 eV against a measured 8.9 (Afanas'ev and Stesmans, 2000), and MgO's barriers on GaN are 2.3 eV for holes and 0.1 for electrons, against a measured 1.2 and 2.8 (Supardan and colleagues, 2019)."], "against_photoemission": "This very pair wasn't compared. In the check's TiO₂ on GaN, the insulator's conduction edge over the channel's valence edge is 0.53 eV above one group's measured value, and the barrier for holes is 0.34 eV above one group's measured value. This design may miss by another amount.", "percent_of_stacks_with_a_gap": 100.0, "channel_gap_ev": 3.154, "values": {"electron_barrier_ev": 0.91, "hole_barrier_ev": 1.137, "insulator_gap_ev": 5.2, "density_g_cm3": 3.005, "optical_permittivity": 3.863}, "standard_errors_of_sampling": {"electron_barrier_ev": 0.11, "hole_barrier_ev": 0.083, "insulator_gap_ev": 0.142, "density_g_cm3": 0.082, "optical_permittivity": 0.112}, "partly_crystallised_but_counted_with_the_rest": {"stacks": "0 of 10", "cells_of_the_glass": "0 of 6"}, "definitions": "The barrier for holes is the channel's valence edge less the insulator's, and that for electrons is the insulator's conduction edge less the channel's. By our own rule, the glass's valence edge passes over one filled level for every 20 anions, which in oxides usually puts it 0.2 to 0.7 eV under the highest, and with nitrogen can put it further. Its conduction edge passes over up to as many empty levels that are spread over fewer than ten atoms.", "run_times": ["r²SCAN and HSE06 on the channel's crystal in our DFT code (4 atoms): 11 s on 16 vCPUs (Intel Xeon).", "melt, quench and vibrations of the glass with PET-MAD, 6 runs (120 atoms): 2,001 to 2,997 s each on 4 vCPUs (AMD EPYC, Intel Xeon).", "r²SCAN relaxation of the glass in our DFT code, 6 runs (120 atoms): 255 to 1,014 s each on 16 vCPUs (AMD EPYC, Intel Xeon).", "levels of the glass in our DFT code, once with HSE06 and twice with dielectric-dependent PBE0, 6 runs (120 atoms): 254 to 688 s each on 16 vCPUs (AMD EPYC, Intel Xeon).", "melt and quench of the insulator on the channel with PET-MAD, 10 runs (302 atoms): 736 to 1,907 s each on 16 vCPUs (AMD EPYC, Intel Xeon).", "r²SCAN relaxation of the stack in our DFT code, 10 runs (392 atoms): 367 to 690 s each on 16 vCPUs (AMD EPYC, Intel Xeon)."]}